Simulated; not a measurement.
{"formula": "GeSiS3", "space_group": "P2_1/c", "property": "point defect", "of": {"defect": "S on Si's site"}, "method": {"name": "r²SCAN+rVV10 supercell at one k-point, searched from several starting structures in PBEsol, corrected for its size, and set against HSE06's band edges", "program": "VASP 6.6.1, with our DFT code for the band edges and the permittivity, and pydefect 0.10.1 for the correction", "known_error": "This sort of defect wasn't checked systematically, but donors' levels deeper than 0.1 eV were 0.4 eV from measured ones on average, and anion vacancies' 0.6 eV, and localised holes were up to 0.8 eV too deep; formation energies were 0.5 eV off for Schottky and Frenkel pairs, nearly all in halides, and a like calculation of neutral oxygen vacancies was 0.8 eV off."}, "notes": ["Charges from +2 to −4 were calculated, in a supercell of 60 atoms whose images lie 10.5 Å apart. There, at one mean-value k-point, away from Γ, VASP relaxed 29 defect structures with PBEsol, and then, with r²SCAN+rVV10, the best at each charge that the defect held. A relaxation stops, often at its first step in the second functional, once it is predicted to gain under 4 meV more in the first or 8 meV in the second, and that gain is counted. One that runs out of steps may have up to 50 meV left. The size correction (after Kumagai and Oba) uses a static permittivity of 5.9 to 14.5 by axis.", "The remaining notes are on the crystal's structure and ground state.", "The gap in r²SCAN+rVV10 is typically 20 to 30% too narrow, by our tests."], "caution": "Some of these results are doubtful; see the notes after them.", "values": {"host_band_gap_eV": 2.9, "stable_charges": [2, 1, 0, -1, -2, -3], "transition_levels": [{"charges": "+2/+1", "above_valence_band_eV": 0.37, "below_conduction_band_eV": 2.53}, {"charges": "+1/0", "above_valence_band_eV": 0.63, "below_conduction_band_eV": 2.27}, {"charges": "0/-1", "above_valence_band_eV": null, "below_conduction_band_eV": null}, {"charges": "-1/-2", "above_valence_band_eV": 1.6, "below_conduction_band_eV": 1.3, "kind": "hole localised at the defect"}, {"charges": "-2/-3", "above_valence_band_eV": 2.35, "below_conduction_band_eV": 0.55}], "formation_energy_with_fermi_level_at_valence_band_top_eV": {"+2": 2.68, "+1": 3.05, "0": 3.68, "-1": 4.43, "-2": 6.02, "-3": 8.38, "-4": 11.32}, "formation_energy_with_fermi_level_in_mid_gap_eV": 2.98, "growth_for_these_energies": {"favours_the_defect": "most", "chemical_potentials_from_elements_at_0_K_eV": {"S": -0.6, "Si": -1.06}, "in_equilibrium_with": ["the phases into which the crystal would decompose, in its place", "elemental Ge", "solid SiS₂ from the Materials Project", "solid GeSiS₄ from Alexandria"]}, "unpaired_electrons": {"+2": 0, "+1": 1, "0": 0, "-1": 1, "-2": 0, "-3": 1}, "capture_of_a_carrier": {"charge_before": -1, "captures": "electron", "zero_phonon_line_eV": 1.3, "relaxation_energy_eV": 0.64, "mean_phonon_energy_meV": 35, "huang_rhys_factor": null, "classical_barrier_to_nonradiative_capture_eV": 0.17, "emission_peak_if_radiative_eV": 0.66, "emission_width_at_300_K_eV": 0.46}}, "structure": {"cell": {"a": 7.05, "b": 10.491, "c": 6.562, "beta": 107.14}, "sites": [["Ge", "4e", 0.1244, 0.0429, 0.2774], ["Si", "4e", 0.3083, 0.7245, 0.4861], ["S", "4e", 0.0492, 0.664, 0.9], ["S", "4e", 0.2169, 0.5296, 0.4398], ["S", "4e", 0.5084, 0.7355, 0.8039]], "relaxed_in": "r²SCAN+rVV10", "starting_structure": "a calculated one from the Alexandria database"}, "ground_state": {"method": "r²SCAN+rVV10", "program": "our DFT code", "energy_above_hull_meV_per_atom": 26, "magnetic_order": "none"}, "notes_on_the_results": {"notes": ["Aligned by the mean electrostatic potential, HSE06's valence-band top lies 0.27 eV below r²SCAN+rVV10's, and its conduction-band bottom 0.30 eV above r²SCAN+rVV10's, whose gap is 2.33 eV with the supercell's settings. Unless it is said below, a deep level stays put while those edges move, so its depth changes by that edge's shift.", "The level (0/−1) isn't settled, since if the localised hole comes out too deep, it comes out too near the valence band. The crossing (0/−2) doesn't depend on that, and lies 1.17 eV above the valence-band top. At the level (−1/−2) the hole is localised on and around one Ge (one with 3 S neighbours). Its energy is taken from the orbital that it empties, in the distorted cell with that orbital filled, since r²SCAN would spread it out, and moves with the valence-band top from r²SCAN to HSE06.", "At a charge of +2, it has 3 S at 2.00 to 2.15 Å, where Si had 4 S at 2.10 to 2.15 Å (of which 1 S is now 4.08 Å away), and lies 1.3 Å off the site, and one S atom has moved 1.1 Å away from the defect's site. At a charge of +1, with one unpaired electron and 72% of the atoms' spin on one Ge and two S, it has 3 S at 2.00 to 2.15 Å, where Si had 4 S at 2.10 to 2.15 Å (of which 1 S is now 3.59 Å away), and lies 1.4 Å off the site. At a charge of 0, it has 3 S at 2.04 to 2.09 Å, where Si had 4 S at 2.10 to 2.15 Å (of which 1 S is now 3.06 Å away), and lies 0.4 Å off the site, and one S atom has moved 1.2 Å off its site. At a charge of −2, it has 2 S at 2.05 to 2.10 Å, where Si had 4 S at 2.10 to 2.15 Å (of which 2 S are now 3.58 to 3.88 Å away), and lies 1.9 Å off the site, and one S atom has moved 1.1 Å off its site. At a charge of −3, with one unpaired electron and 65% of the atoms' spin on two S, it has 1 S at 2.03 Å, where Si had 4 S at 2.10 to 2.15 Å (of which 3 S are now 2.86 to 4.35 Å away), and lies 2.4 Å off the site, and one S atom has moved 0.9 Å off its site. At a charge of −1 the defect has the localised hole. 38% of its orbital is on one Ge, with 46% in all on three S nearby. The Ge's 3 bonds to S, of 2.29 to 2.71 Å, change by between −0.19 and +0.37 Å. The Ge moves 0.58 Å relative to those neighbours. Two other bonds of 2.64 to 2.83 Å, each between one Ge and one S, shorten by between 0.20 and 0.47 Å.", "At a charge of −4 it or the atoms near it can rearrange, but the best such structure that was found misses being stable by 0.05 eV where it comes nearest: it has 2 S at 2.19 to 2.55 Å, 1 Si at 2.40 Å and 1 Ge at 2.45 Å, where Si had 4 S at 2.10 to 2.15 Å (of which 2 S are now 3.17 to 3.44 Å away), and lies 1.1 Å off the site, and 2 S atoms have moved 0.8 to 1.0 Å off their sites.", "These energies put the crystal 26 meV per atom above its competing phases of other formulas, which is within the functional's error, so it is taken as level with them, which narrows the chemical potentials' range or fixes them.", "At a charge of −1 the defect can capture an electron from the conduction-band bottom, which frees 1.30 eV. The atoms then move, by 7.7 amu^½ Å in mass-weighted distance, and give 0.64 eV to phonons, so the emission peaks at 0.66 eV. Of that relaxation, 0.16 eV is the correction for the cell's size, mostly for the ions' polarisation beyond it. The motion and its forces are only those within the cell. By the forces that set off that motion, the phonons' mean energy is 35 meV, and so the Huang–Rhys factor is 18. That makes the band 0.35 eV wide at half its height in the cold, and 0.46 eV at 300 K. The two states' parabolas cross 0.17 eV up, which is the classical barrier to capture without light. Any error in HSE06's gap passes into these energies. Stiff modes rule the phonons' mean energy, and far softer ones the atoms' motion, so that Huang–Rhys factor can't be trusted. In our tests in GaN, this method's emission peaks were 0.15 to 0.9 eV too low.", "By this method a hole also traps itself in the perfect crystal, by perhaps 0.18 eV, so no more than the rest of its depth binds it to the defect.", "These numbers aren't settled, and are only for information. Counted from the valence-band top, the runs put the level (0/−1) at 0.75 eV.", "With the Fermi level less than 0.11 eV below the conduction-band bottom its energy is below zero, so it would form until it had pushed the Fermi level back.", "The size correction reaches 2.2 eV, so the energy at a charge of −4 is less sure. The charge 0 is stable by only 0.06 eV, which is within this method's error, so it may not be stable at all. At a charge of −3 it has moved so far that it is really an interstitial beside a vacancy. Only the nearest neighbours are listed, so longer bonds may be left out. HSE06 often makes so wide a gap too narrow, by a few tenths of an eV or, in the widest, by over 2 eV, so levels may lie further from one edge or both than is given, and one just inside the true gap may be missed. The edges' error also passes into the formation energies of charged states, and of those with a shallow or localised carrier."]}, "run_times": {"this_property": ["Our DFT code, r²SCAN single point, 2 runs (20 atoms): 10 s (24 k-points) and 17 s (90 k-points) on 4 vCPUs (Intel Xeon 6975P-C).", "Our DFT code, r²SCAN single point with band energies, 3 runs (20 atoms, 24 k-points): from 11 s (bands at 17 k-points) to 36 s (bands at 78 k-points) on 4 vCPUs, summing to 65 s.", "Our DFT code, r²SCAN single point with band energies (20 atoms, 48 k-points, bands at 4 k-points): 3 s on one H100 GPU.", "Our DFT code, HSE06 single point with band energies (20 atoms, 24 k-points, bands at 2 k-points): 3.9 min on 16 vCPUs (AMD EPYC).", "Our DFT code, r²SCAN DFPT Γ-point phonons, permittivity and Born charges with their ground state (20 atoms, 32 k-points, further k-points of its own for the field's response): 2.5 min on 4 vCPUs (AMD EPYC 9R45).", "pydefect, finite-size charge corrections, 39 runs: 2 to 8 s each on 4 vCPUs (AMD EPYC), summing to 1.8 min.", "Its runs, timed or not, include those on the perfect crystal, and any on an element, but not those behind its hull of competing phases."]}}